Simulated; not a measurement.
{"formula": "K2TeI6", "space_group": "P2_1/c", "property": "point defect", "of": {"defect": "Se on I's site", "site": ["I", "4e", 0.2307, 0.6976, 0.0382]}, "method": {"name": "r²SCAN+rVV10 supercell at one k-point, searched from several starting structures in PBEsol, corrected for its size, and set against HSE06's band edges", "program": "VASP 6.6.1, with our DFT code for the band edges and the permittivity, and pydefect 0.10.1 for the correction", "known_error": "Twenty-four acceptors' levels were 0.26 eV from measured ones on average, and mostly too deep; formation energies were 0.5 eV off for Schottky and Frenkel pairs, nearly all in halides, and a like calculation of neutral oxygen vacancies was 0.8 eV off."}, "notes": ["Charges from +3 to −1 were calculated, in a supercell of 54 atoms whose images lie 11.4 Å apart. There, at one mean-value k-point, away from Γ, VASP relaxed 17 defect structures with PBEsol, and then, with r²SCAN+rVV10, the best at each charge that the defect held. A relaxation stops, often at its first step in the second functional, once it is predicted to gain under 4 meV more in the first or 8 meV in the second, and that gain is counted. One that runs out of steps may have up to 50 meV left. The size correction (after Kumagai and Oba) uses a static permittivity of 8.2 to 8.8 by axis. Of three sites it is on the one that is lowest at a charge of −1, by 0.01 and 0.01 eV in PBEsol. Its other charges were started only there, and on another site its levels may differ.", "Only the nearest neighbours are listed, so longer bonds may be left out.", "The remaining notes are on the crystal's structure and ground state.", "The gap of a halide in r²SCAN+rVV10 is typically 25 to 35% too narrow, by our tests.", "With spin–orbit coupling a gap in r²SCAN+rVV10 is usually too narrow, so it needn't be nearer the real one than the gap without."], "caution": "Some of these results are doubtful; see the notes after them.", "values": {"stable_charges": null, "transition_levels": null, "formation_energy_with_fermi_level_at_valence_band_top_eV": null, "formation_energy_with_fermi_level_in_mid_gap_eV": null}, "structure": {"cell": {"a": 7.889, "b": 8.269, "c": 13.759, "beta": 124.45}, "sites": [["K", "4e", 0.2818, 0.0854, 0.7532], ["Te", "2a", 0, 0, 0], ["I", "4e", 0.1636, 0.0047, 0.2533], ["I", "4e", 0.2307, 0.6976, 0.0382], ["I", "4e", 0.3529, 0.1968, 0.0466]], "relaxed_in": "r²SCAN+rVV10", "starting_structure": "a calculated one from the Materials Project"}, "ground_state": {"method": "r²SCAN+rVV10", "program": "our DFT code", "energy_above_hull_meV_per_atom": 0, "magnetic_order": "none"}, "notes_on_the_results": {"notes": ["The band edges are HSE06's, by our DFT code, 2.2 eV apart. Aligned by the mean electrostatic potential, HSE06's valence-band top lies 0.21 eV below r²SCAN+rVV10's, and its conduction-band bottom 0.15 eV above r²SCAN+rVV10's, whose gap is 1.81 eV with the supercell's settings. These values leave out spin–orbit coupling, which narrows the ground state's gap by 0.24 eV. Unless it is said below, a deep level stays put while those edges move, so its depth changes by that edge's shift.", "The defect's levels aren't settled, since at a charge of +3 the whole cell rearranged. Started from the same rearrangement, the perfect supercell gains nothing that matters in PBEsol, so the rearrangement is the defect's own, and reaches too far for this cell.", "The study goes on without counting those runs of the defect, so none of the numbers below is settled. That leaves no calculated state at a charge of +3, though one there may be stable. It may lie far lower, so any formation energy below may be far too high, and any charge beyond those that were calculated is a guess. As the Fermi level rises through the gap, the defect's charge goes from +1 to 0, then −1. (+1/0) isn't settled: it comes out 0.42 eV above the valence-band top and 1.75 eV below the conduction-band bottom, but would move towards the trapped hole's level by as much as that one is too deep. The crossing (+1/−1) doesn't depend on that, and lies 0.71 eV above the valence-band top. (0/−1) lies 0.99 eV above the valence-band top and 1.18 eV below the conduction-band bottom: its hole traps itself on a single Se (one with 3 K and 1 Te neighbours). That comes from the closed shell's own orbital, counted from the band edge, which avoids the self-interaction that spreads such a carrier. This level moves with that edge, so HSE06's shift is no part of its depth. A missing state could only deepen the acceptor level.", "At a charge of −1, it has 1 Te at 2.46 Å and 3 K at 3.45 to 3.71 Å, where I had 1 Te at 2.96 Å and 3 K at 3.61 to 3.86 Å. At a charge of +1, it has 1 I at 2.55 Å, 1 Te at 2.67 Å and 2 K at 3.68 to 3.81 Å, where I had 1 Te at 2.96 Å and 3 K at 3.61 to 3.86 Å (of which 1 K is now 4.17 Å away), and one I atom has moved 1.6 Å towards the defect's site, and two I have formed a bond of 3.30 Å. At a charge of 0 the defect has the trapped hole. 72% of its orbital is on one Se, with 18% on one I nearby. The Se's bond to Te, of 2.46 Å, lengthens by 0.13 Å, and its 3 bonds to K, of 3.45 to 3.71 Å, change by between −0.12 and +0.60 Å. The Se moves 0.46 Å relative to those neighbours.", "Formation energy, not settled: 0.82 eV with the Fermi level in mid-gap (0.50 eV at the valence-band top and −0.26 eV at the conduction-band bottom), with chemical potentials, counted from the elements at 0 K, of −0.06 eV for Se and −0.24 eV for I, in equilibrium with elemental Te, solid KI from the Materials Project and solid Te₂Se from our own calculations. By these energies the crystal can't form from I₂ at 1000 K and 1 bar (−1.06 eV for I), so the growth that needs the least of that gas is taken, whether or not it is the best. Where the energy is below zero, the defect would form until it had moved the Fermi level.", "At a charge of 0 the defect can capture an electron from the conduction-band bottom, which frees 1.18 eV. Its luminescence isn't settled, since its levels aren't, so these numbers are only for information. The atoms then move, by 8.3 amu^½ Å in mass-weighted distance, and give 0.78 eV to phonons, so the emission peaks at 0.40 eV. Of that relaxation, 0.13 eV is the correction for the cell's size, mostly for the ions' polarisation beyond it. The motion and its forces are only those within the cell. By the forces that set off that motion, the phonons' mean energy is 14 meV, and so the Huang–Rhys factor is 57. That makes the band 0.24 eV wide at half its height in the cold, and 0.48 eV at 300 K. The two states' parabolas cross 0.05 eV up, which is the classical barrier to capture without light. Any error in HSE06's gap passes into these energies.", "At a charge of +3 and +1 at least one starting structure didn't settle, or rearranged the whole cell, and is left out.", "These further numbers aren't settled. A state at a charge of +3 isn't counted, since the whole cell rearranged. If it is counted, then by r²SCAN+rVV10's own states, at +3, +2, +1, 0 and −1, without the trapped one, the uncounted state at a charge of +3 misses being stable by 0.18 eV.", "The remaining notes are on the crystal's structure and ground state.", "Only estimates put some other structures of this formula higher, so one may still be lower. They rest partly on a stored DFT result in our DFT code's r²SCAN, shifted by a fit to the scale of our DFT code's r²SCAN+rVV10, and partly on a structure that a learned potential relaxed, and DFT didn't.", "The ground state's band edges weren't searched for again with spin–orbit coupling, so its gap with that may be too wide."]}, "run_times": {"this_property": ["Our DFT code, r²SCAN single point (18 atoms, 18 k-points): 20 s on 4 vCPUs (AMD EPYC).", "Our DFT code, r²SCAN single point (18 atoms, 60 k-points): 16 s on 16 vCPUs (AMD EPYC).", "Our DFT code, r²SCAN single point with band energies, 6 runs (18 atoms): from 9 s (36 k-points, bands at 4 k-points) to 25 s (18 k-points, bands at 56 k-points) on 16 vCPUs (AMD EPYC), summing to 86 s.", "Our DFT code, HSE06 single point with band energies (18 atoms, 18 k-points, bands at 4 k-points): 3.4 min on 32 vCPUs (AMD EPYC).", "Our DFT code, r²SCAN DFPT Γ-point phonons, permittivity and Born charges with their ground state (18 atoms, 24 k-points, further k-points of its own for the field's response): 3.5 min on 16 vCPUs (Intel Xeon).", "pydefect, finite-size charge corrections, 29 runs: 1 to 4 s each on 4 vCPUs (AMD EPYC), summing to 75 s.", "Its runs, timed or not, include those on the perfect crystal, and any on an element, but not those behind its hull of competing phases."]}}